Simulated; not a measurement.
{"formula": "BaHfN2", "space_group": "P4/nmm", "property": "point defect", "of": {"defect": "K on Ba's site"}, "method": {"name": "DD-RSH-CAM supercell at one k-point, with the atoms held where r²SCAN left them after a search in PBEsol, and corrected for its size", "program": "VASP 6.6.1, with our DFT code for the band gap and the permittivities, and pydefect 0.10.1 for the correction", "known_error": "Four deep acceptors' levels were 0.4 to 1.2 eV deeper than measured."}, "notes": ["Charges from +1 to −1 were calculated, in a supercell of 64 atoms whose images lie 11.7 Å apart. There, at one mean-value k-point, away from Γ, VASP relaxed eight defect structures with PBEsol, and then, with r²SCAN, the best at each charge that the defect held. A relaxation stops, often at its first step in the second functional, once it is predicted to gain under 4 meV more in the first or 8 meV in the second, and that gain is counted. One that runs out of steps may have up to 50 meV left. The size correction (after Kumagai and Oba) uses a static permittivity of 20 to 31 by axis.", "Only the nearest neighbours are listed, so longer bonds may be left out.", "The remaining notes are on the crystal's structure and ground state.", "The gap in r²SCAN is typically 20 to 30% too narrow, by our tests."], "caution": "Some of these results are doubtful; see the notes after them.", "structure": {"origin_choice": 2, "cell": {"a": 4.132, "c": 8.394}, "sites": [["Ba", "2c", 0.25, 0.25, 0.3486], ["Hf", "2c", 0.25, 0.25, 0.9145], ["N", "2a", 0.75, 0.25, 0], ["N", "2c", 0.25, 0.25, 0.679]], "relaxed_in": "r²SCAN", "starting_structure": "a calculated one from the Materials Project"}, "values": {"host_band_gap_eV": 2.61, "stable_charges": [0, -1], "transition_levels": [{"charges": "0/-1", "above_valence_band_eV": 0.26, "below_conduction_band_eV": 2.35}]}, "ground_state": {"method": "r²SCAN", "program": "our DFT code", "energy_above_hull_meV_per_atom": 0, "magnetic_order": "none"}, "notes_on_the_results": {"notes": ["VASP then ran DD-RSH-CAM on two of the defect's structures and on the perfect cell, with the atoms held. Those are the states that were stable in r²SCAN or might become so, and the hybrid hasn't tested any other charge. The valence-band top is the perfect cell's highest level, moved by r²SCAN's step from its k-point to the true top, and the gap of 2.6 eV is DD-RSH-CAM's by our DFT code. These values leave out spin–orbit coupling, which narrows the ground state's gap by 0.07 eV. DD-RSH-CAM's share of exact exchange falls from 100% at short range to 15% at long range, which is the inverse of the crystal's electronic permittivity, and is half way between at 0.4 Å. Where a band edge is made of d levels whose shell isn't full, DD-RSH-CAM's gap can be far too wide: by 1 to 3 eV in the monoxides from MnO to NiO (Liu et al., 2020, J. Phys.: Condens. Matter 32, 015502). In our tests it is 0.7 eV too wide in TiO₂, whose shell is empty, and in LiCoO₂, whose cobalt has no moment, it is 6.5 eV where HSE06 gives 4.2.", "As the Fermi level rises through the gap, the defect's charge goes from 0 to −1. (0/−1) lies 0.26 eV above the valence-band top and 2.35 eV below the conduction-band bottom. No positive state was found to be stable in the gap.", "Counting from the valence-band top, the study from r²SCAN's energies, in HSE06's gap of 2.3 eV, has (0/−1) shallow, about 0.021 eV from the valence-band top by a hydrogen-like model.", "At a charge of −1, it has 9 N at 2.93 to 3.53 Å and 1 Hf at 3.54 Å, where Ba had 9 N at 2.77 to 3.58 Å and 1 Hf at 3.64 Å. At a charge of 0, with one unpaired electron and 51% of the atoms' spin on two N, it has 9 N at 2.92 to 3.54 Å and 1 Hf at 3.55 Å, where Ba had 9 N at 2.77 to 3.58 Å and 1 Hf at 3.64 Å.", "At a charge of 0, DD-RSH-CAM leaves a force of 1.3 eV/Å, net of any in the perfect cell, on an atom, so that state might gain up to some tenths of an eV by relaxing."]}, "run_times": {"this_property": ["Our DFT code, r²SCAN DFPT permittivity and Born charges with their ground state (8 atoms, 100 k-points, further k-points of its own for the field's response): 47 s on 4 vCPUs (AMD EPYC).", "Our DFT code, RPA@r²SCAN dielectric matrix at one q-point with its ground state (8 atoms, 4 k-points, 1,287 empty bands, 150 eV screening cutoff): 20 s on 16 vCPUs (AMD EPYC).", "Our DFT code, DD-RSH-CAM single point (8 atoms, 64 k-points): 29 s on 16 vCPUs (AMD EPYC).", "Our DFT code, DD-RSH-CAM's screened stand-in single point with band energies (8 atoms, 64 k-points, bands at 1 k-point): 34 s on 16 vCPUs (AMD EPYC).", "Our DFT code, r²SCAN single point (8 atoms, 64 k-points): 10 s on 4 vCPUs (Intel Xeon Platinum 8488C).", "Our DFT code, HSE06 single point with band energies (8 atoms, 64 k-points, bands at 1 k-point): 25 s on 16 vCPUs (AMD EPYC).", "Our DFT code, r²SCAN single point with band energies (8 atoms, 128 k-points, bands at 4 k-points): 8 s on 4 vCPUs (AMD EPYC).", "Our DFT code, r²SCAN DFPT Γ-point phonons, permittivity and Born charges with their ground state (8 atoms, 100 k-points, further k-points of its own for the field's response): 25 s on 16 vCPUs (AMD EPYC).", "pydefect, finite-size charge corrections, 11 runs: 2 to 3 s each on 4 vCPUs (Intel Xeon), summing to 25 s.", "Its runs, timed or not, include those on the perfect crystal, and the semilocal search for the defect's structures."]}}